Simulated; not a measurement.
{"step": "H in the O vacancy → the vacancy + H on a nearby anion, in a cell of charge +1", "site": "a vacancy of O", "place": "0.1 Å into the In₀.₅Ga₀.₅As from interface 1, the upper cation-terminated (001) face of In₀.₅Ga₀.₅As under Al₂O₃", "stack": "Al₂O₃ on cation-terminated In₀.₅Ga₀.₅As(001)", "series": ["the reactions of one O vacancy (at O106, a vacancy of O) in a stack of Al₂O₃ on cation-terminated In₀.₅Ga₀.₅As(001), by the reagent", "the step H in the O vacancy → the vacancy + H on a nearby anion, in a cell of charge +1, at the O vacancy of amorphous Al₂O₃ in a stack of Al₂O₃ on cation-terminated In₀.₅Ga₀.₅As(001), by its depth at interface 1, the upper cation-terminated (001) face of In₀.₅Ga₀.₅As under Al₂O₃"], "model": "The clean cell has 262 atoms and is 11.8 × 11.7 Å in the plane. It repeats 19 Å of In₀.₅Ga₀.₅As and 13 Å of amorphous Al₂O₃, with no vacuum. The cell is a periodic stack of 19 Å of In₀.₅Ga₀.₅As(001), at its own r²SCAN lattice in the plane, and 13 Å of amorphous Al₂O₃, of about 3.2 g/cm³. The alloy is ordered, with In and Ga in alternate planes that are normal to the interface. The channel's two faces have 19 In–O, 14 Ga–O and 2 Ga–H bonds. The film has just enough oxygen to close every shell. The learned potentials NEP89 and PET-MAD melted the film and cooled it over about 140 ps, with restraints that kept the faces' chosen bonds, the layers and a small dipole, and kept it from crystallising. It was chosen from several such quenches for a clean gap and a weak field in the channel, in r²SCAN. r²SCAN made and undid 12 defects in it, to let it settle, and relaxed its atoms and its period. A real interface has many local structures, and this is only one model. The disorder of so small a cell leaves a built-in field of about 0.5 V/nm in the film, in HSE06, which shifts its levels with depth.", "method": "Plane-wave PAW DFT in our DFT code, with waves that fade out about a cutoff of 510 eV and end at 561, the one k-point (¼, ¼, ¼) and 0.01 eV of Gaussian smearing. A model of springs sketched routes for this step, with its possible partners and the sides from which they meet. A learned potential followed those, and proposed 4 routes. The meta-GGA r²SCAN took a single point at each one's top, and relaxed the ends of each, with all atoms free in a fixed lattice. It ran a climbing-image nudged elastic band of five inner images on 1 of them. The screened hybrid HSE06 then relaxed that route's ends and band again. The values in the double range-separated hybrid HISS are single points on HSE06's structures. A charge's periodic images are removed by this study's own solution of Komsa and Pasquarello's model for layered dielectrics. A band edge is the bulk's in the same functional, lined up by the potential in its layer. Every functional's start, top and end were solved with a search for lower electronic states. This is one step at one site of one model, and another mechanism can be lower. The energies have no vibrations, tunnelling or temperature.", "known_errors": "Against 10 measured activation energies of H₂'s reaction with dangling bonds and of the H's loss, with zero-point terms, HSE06 was 0.35 eV off on average (16% of their size). That missed our marks, but beat predicting no change between like cases. The others' mean misses were: HISS 0.36 eV (17%), r²SCAN 0.39 eV (18%). At the Si and Ge of a channel, its barriers counted from H₂ in the gas were on average 0.33 eV too low (21%), and its energies to free an H atom 0.48 eV too high (18%). Some of the measured barriers count from H₂ dissolved in the oxide, which could move that first error by 0.1 eV (6%) either way. Those are all in Si, SiGe, SiC or SiO₂, and no other material's, passivant's or step's energy was checked. In 162 cases drawn at random, a wider search from another seed found a top over 0.1 eV lower in r²SCAN for 11, by up to 1.05 eV (65% of its barrier). In 124 cases, VASP's r²SCAN barrier on the same structures differed by 0.01 eV on average (0.9%).", "notes": ["The two paths differ in whether In101–O167 changes, so some of the functionals' spread may come from that."], "conventions": "The reaction energy is the end's less the start's. Each is this route's own local minimum, with the reactants or the products side by side, and their lowest form can lie well under it. Atoms keep their numbers in the clean stack, but for added ones and the site's own H, which follow those, and z runs across the layers. Each near atom is given in one periodic image, so a bond may cross the cell's edge. An IAO charge is an atom's charge in our DFT code's intrinsic atomic orbitals. This thin cell's gap is wider than the bulk's, so it can hold a carrier on atoms that it would leave in a thick layer.", "bonds_in_HSE06": {"broken": ["In101–O167", "In101–O235", "In103–H263", "Ga104–H263"], "formed": ["In103–Ga104", "O235–H263"]}, "barrier_eV": {"HSE06": 1.49, "HISS": 1.73, "r²SCAN": 1.45}, "reverse_barrier_eV": {"HSE06": 1.69, "HISS": 1.87, "r²SCAN": 1.51}, "reaction_energy_eV": {"HSE06": -0.2, "HISS": -0.15, "r²SCAN": -0.06}, "agreement_of_the_functionals": {"spread_of_the_barrier": "0.28 eV, or 19% of HSE06's barrier", "all_give_the_reaction_energy_one_sign": true}, "paths": {"HSE06": {"distance_along_it_angstrom": [0.0, 0.89, 1.78, 2.83, 3.5, 4.21, 4.9], "uncorrected_energy_eV": [0.0, 0.05, 0.33, 1.47, 0.1, -0.16, -0.21], "lengths_angstrom": {"In101–O167": [2.29, 2.34, 2.67, 2.78, 2.83, 2.83, 2.7], "In101–O235": [2.43, 2.58, 3.09, 3.22, 3.29, 3.33, 3.29], "In103–Ga104": [3.43, 3.42, 3.26, 2.91, 2.73, 2.68, 2.68], "In103–H263": [1.86, 1.85, 1.86, 2.08, 2.63, 2.98, 3.03], "Ga104–H263": [1.71, 1.72, 1.77, 2.32, 2.79, 3.27, 3.35], "Al177–H263": [3.09, 3.02, 2.73, 2.29, 2.28, 2.39, 2.39], "O235–H263": [3.37, 3.21, 2.66, 1.53, 0.98, 0.97, 0.97]}}, "r²SCAN": {"distance_along_it_angstrom": [0.0, 0.92, 1.74, 2.61, 3.25, 3.94, 4.52], "uncorrected_energy_eV": [0.0, 0.07, 0.48, 1.44, 0.24, -0.03, -0.06], "lengths_angstrom": {"In101–O235": [2.45, 2.65, 2.99, 3.13, 3.21, 3.25, 3.24], "In103–Ga104": [3.43, 3.4, 3.15, 2.89, 2.72, 2.67, 2.67], "In103–H263": [1.86, 1.86, 1.85, 2.06, 2.62, 2.99, 3.04], "Ga104–H263": [1.7, 1.71, 1.85, 2.41, 2.85, 3.27, 3.35], "Al177–H263": [3.08, 2.96, 2.6, 2.28, 2.28, 2.39, 2.39], "O235–H263": [3.35, 3.12, 2.47, 1.54, 0.99, 0.97, 0.97]}}}, "hydrogen's_vibrations_in_r²SCAN": {"moving_atoms_with_all_others_held": ["H263"], "harmonic_modes_per_cm": {"start": [502, 753, 1668], "top": ["1130i", 813, 1008], "end": [346, 999, 3542]}, "zero_point_energy_to_add_eV": {"barrier": {"H": -0.068, "D": -0.048}, "reverse_barrier": {"H": -0.19, "D": -0.134}, "reaction_energy": {"H": 0.122, "D": 0.086}}}, "rates": {"about": "Estimates as (kT/h) exp(−barrier/kT), with any zero-point term above, and with no entropy or tunnelling. They are for atoms that already lie as at that end, so the supply of a reactant isn't in them. A barrier under 0.15 eV has none, nor has a path with no top between its ends, or an end that is held or that lies over a dip. The isotope ratio is from the harmonic partition functions of the modes above. An error of 0.1 eV is a factor of 18 at 125 °C, and of 6 at 400 °C.", "forward at 125 °C": {"log10_per_second": {"HSE06": -5.1, "HISS": -8.1, "r²SCAN": -4.6}, "spread_in_decades": 3.5, "rate_over_that_with_D_for_every_moving_H": 2.0}, "forward at 400 °C": {"log10_per_second": {"HSE06": 2.5, "HISS": 0.7, "r²SCAN": 2.8}, "spread_in_decades": 2.1, "rate_over_that_with_D_for_every_moving_H": 1.6}, "reverse at 125 °C": {"log10_per_second": {"HSE06": -6.1, "HISS": -8.3, "r²SCAN": -3.8}, "spread_in_decades": 4.5, "rate_over_that_with_D_for_every_moving_H": 5.7}, "reverse at 400 °C": {"log10_per_second": {"HSE06": 1.9, "HISS": 0.6, "r²SCAN": 3.3}, "spread_in_decades": 2.7, "rate_over_that_with_D_for_every_moving_H": 2.9}}, "electrons_in_HSE06": {"gap of In₀.₅Ga₀.₅As, eV": 0.52, "start": {"iao_charges": {"H263": -0.17, "Al177": 1.33, "Ga104": 0.46, "In103": 0.66, "O235": -0.9}}, "top": {"iao_charges": {"H263": 0.15, "Al177": 1.32, "Ga104": 0.35, "In103": 0.46, "O235": -0.86}}, "end": {"iao_charges": {"H263": 0.4, "Al177": 1.34, "Ga104": 0.26, "In103": 0.39, "O235": -0.77}}}, "ends_in_HSE06": {"start": [{"atom": "H263", "bonds_angstrom": {"Ga104": 1.714, "In103": 1.857}, "bond_angles_degrees": [147.8]}, {"atom": "Al177", "bonds_angstrom": {"O235": 1.764, "O149": 1.789, "O173": 1.822, "O116": 1.891}, "bond_angles_degrees": [104.5, 107.0, 109.4, 111.0, 112.2, 112.7]}, {"atom": "Ga104", "bonds_angstrom": {"H263": 1.714, "O116": 1.926, "As95": 2.406, "As96": 2.545}, "bond_angles_degrees": [92.8, 94.7, 97.2, 105.9, 126.1, 133.5]}, {"atom": "In103", "bonds_angstrom": {"H263": 1.857, "O115": 2.107, "As93": 2.592, "As92": 2.601}, "bond_angles_degrees": [93.1, 102.9, 108.8, 113.5, 115.2, 121.7]}, {"atom": "O235", "bonds_angstrom": {"Al177": 1.764, "Al180": 1.816, "In101": 2.429}, "bond_angles_degrees": [93.7, 102.7, 143.9]}], "end": [{"atom": "H263", "bonds_angstrom": {"O235": 0.966}}, {"atom": "Al177", "bonds_angstrom": {"O149": 1.761, "O173": 1.797, "O116": 1.829, "O235": 1.886}, "bond_angles_degrees": [99.1, 105.0, 108.8, 111.8, 113.7, 116.7]}, {"atom": "Ga104", "bonds_angstrom": {"O116": 1.965, "As95": 2.447, "As96": 2.602, "In103": 2.677}, "bond_angles_degrees": [90.2, 92.1, 111.3, 117.6, 119.2, 127.8]}, {"atom": "In103", "bonds_angstrom": {"O115": 2.138, "As93": 2.663, "Ga104": 2.677, "As92": 2.738}, "bond_angles_degrees": [101.7, 102.1, 105.9, 110.0, 114.2, 121.3]}, {"atom": "O235", "bonds_angstrom": {"H263": 0.966, "Al177": 1.886, "Al180": 1.917}, "bond_angles_degrees": [108.4, 109.8, 141.8]}]}, "near_atoms_in_HSE06_angstrom": {"start": {"H263": [1.15, -0.86, -0.57], "O235": [-0.73, 1.43, 1.03], "In103": [0.09, -2.31, -1.03], "Al177": [0.82, 1.09, 1.8], "Ga104": [2.32, 0.3, -1.07], "O116": [2.24, 1.31, 0.57], "O173": [0.9, -0.58, 2.52], "O115": [-0.14, -2.92, 0.98], "Al180": [-2.45, 1.91, 1.35], "As95": [1.11, 1.98, -2.29], "As92": [-1.86, -1.21, -2.35], "O112": [-3.7, 1.07, 0.4], "In101": [-0.25, 3.42, -0.28], "Ga100": [-3.56, 0.17, -1.26], "O149": [0.97, 2.2, 3.2], "O113": [-2.24, 3.58, 0.79], "O209": [3.26, 0.79, 2.8], "Al246": [3.83, 1.81, 1.4], "Al174": [2.17, -0.35, 3.86], "As96": [4.0, -1.34, -2.04], "O211": [-3.16, 1.76, 3.06], "O167": [0.23, 4.22, 1.82], "Al138": [-0.16, 3.61, 3.58], "O256": [3.14, 3.4, 2.35], "Al233": [2.76, 2.37, 4.0]}, "top, those over 0.1 Å from the start": {"H263": [0.0, 0.0, 0.0], "O235": [-0.65, 0.97, 0.99], "In103": [0.16, -1.9, -0.83], "Al177": [0.91, 0.99, 1.85], "Ga104": [2.06, 0.29, -1.02], "O173": [0.98, -0.67, 2.58], "Al180": [-2.27, 1.78, 1.3], "As95": [1.03, 2.0, -2.37], "O112": [-3.58, 1.09, 0.31], "In101": [-0.23, 3.7, -0.66], "Ga100": [-3.56, 0.2, -1.4], "O113": [-1.88, 3.43, 0.75], "Al174": [2.24, -0.43, 3.88], "As96": [3.85, -1.29, -1.97], "O211": [-3.1, 1.68, 2.98], "O167": [0.24, 4.35, 2.0]}, "end, those over 0.1 Å from the start": {"H263": [-0.91, 0.35, 0.48], "O235": [-0.82, 1.03, 1.16], "In103": [0.43, -2.01, -0.88], "Al177": [0.92, 1.01, 1.87], "Ga104": [2.08, 0.09, -1.0], "As92": [-1.83, -1.26, -2.23], "In101": [-0.2, 3.69, -0.66], "O113": [-1.98, 3.47, 0.74], "O167": [0.2, 4.34, 1.94]}}, "run_times": ["r²SCAN relaxation in our DFT code (262 atoms): 176 s on 16 vCPUs (AMD EPYC).", "r²SCAN single point with a search for lower states in our DFT code, 4 runs (262 atoms): 114 to 128 s each on 32 vCPUs (AMD EPYC).", "sketches of the reaction's routes from a model of springs: 3 s on 2 vCPUs (AMD EPYC).", "searches for saddles and their ends with a learned potential, and not DFT (262 atoms): 59 s on one shared H100.", "r²SCAN single point in our DFT code, 4 runs (262 atoms): 59 to 107 s each on 16 vCPUs (AMD EPYC, Intel Xeon).", "r²SCAN relaxation of a reaction's end in our DFT code, 8 runs (262 atoms): 173 to 515 s each on 16 vCPUs (AMD EPYC, Intel Xeon).", "r²SCAN elastic band in our DFT code (262 atoms): 1,404 s on 32 vCPUs (Intel Xeon).", "HSE06 relaxation in our DFT code (262 atoms): 330 s on 32 vCPUs (AMD EPYC).", "HSE06 single point with a search for lower states in our DFT code, 4 runs (262 atoms): 50 to 60 s each on one H200.", "HSE06 relaxation of a reaction's end in our DFT code, 2 runs (262 atoms): 16 to 22 s each on one H200.", "HSE06 elastic band in our DFT code (262 atoms): 123 s on one H200.", "HISS single point with a search for lower states in our DFT code, 3 runs (262 atoms): 65 to 69 s each on one H200.", "HISS single point with a search for lower states in our DFT code (262 atoms): 74 s on one H100.", "r²SCAN displacements of hydrogen in our DFT code, 3 runs (262 atoms): 242 to 264 s each on 16 vCPUs (AMD EPYC)."]}